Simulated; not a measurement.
{"formula": "BaNi5Sb3", "space_group": "Cmcm", "property": "optical response and colour of a metal", "method": {"name": "r²SCAN", "program": "dft", "known_error": "In our tests on 21 metals, its reflectance near 633 nm missed the measured one by 4 percentage points in the median, but by 19 to 28 in copper, TiN and AuAl₂, and in an earlier test by 38 in VN."}, "notes": ["The spectrum is that of independent particles, without local fields or spin–orbit coupling. The free electrons' damping isn't calculated, but taken as 0.1 eV. The transitions between bands are smeared by 0.1 eV, and their lifetimes, which would smooth peaks and dips, are left out.", "A reflectance is a flat surface's at normal incidence, and the colour is that of its mirror reflection in daylight. They and ε are means over polarisations. The film is free-standing and has that mean ε, and the sunlight is AM1.5G. The sphere is far smaller than the wavelength, and a value for a range is a mean over photon energy.", "The lowest plasmon is taken as the first energy at which ε₁ rises through zero with an ε₂ under 2, or under 5 if that zero is sharp. The strongest peak of energy loss can lie far higher. Over 8 eV ε₁ often grazes zero, so the plasmon can be many eV wide, and another zero could have counted. Its energy hasn't been tested against measurement."], "structure": {"cell": {"a": 4.066, "b": 12.865, "c": 12.598}, "sites": [["Ba", "4c", 0, 0.1806, 0.25], ["Ni", "4a", 0, 0, 0], ["Ni", "8f", 0, 0.1808, 0.5712], ["Ni", "8f", 0, 0.4609, 0.1443], ["Sb", "4c", 0, 0.9053, 0.25], ["Sb", "8f", 0, 0.3726, 0.5352]], "relaxed_in": "r²SCAN", "starting_structure": "a calculated one from the Alexandria database"}, "values": {"unscreened_plasma_energy_of_free_electrons_eV": 2.78, "least_unscreened_plasma_energy_over_polarisations_eV": 2.1, "polarisation_of_plasmon_and_onset": "along a", "lowest_plasmon_eV": 13.37, "interband_onset_eV": null, "reflectance_percent": {"450 nm": 35, "550 nm": 52, "633 nm": 57, "650 nm": 57}, "permittivity_at_633_nm": {"ε1": -5.3, "ε2": 14}, "interband_ε2": {"0.5 eV": 67, "0.75 eV": 47, "1 eV": 35, "1.25 eV": 24, "1.5 eV": 20, "2 eV": 13, "3 eV": 6.5, "5 eV": 7.5}, "plasmonic_quality_−ε1/ε2_at_633_nm": 0.37, "colour_CIELAB": {"L*": 77, "a*": 0, "b*": 18, "C*": 18}, "sunlight_absorbed_by_an_opaque_piece_percent": 44, "daylight_through_a_10_nm_film_percent": 39, "width_of_hyperbolic_range_eV": 0.0, "absorption_of_a_small_sphere_in_water_um2_per_um3": {"400 to 700 nm": 26, "700 to 1350 nm": 6.3}, "mean_interband_ε2_from_800_to_2500_nm": 36}, "ground_state": {"method": "r²SCAN", "program": "dft", "energy_above_hull_meV_per_atom": 12, "magnetic_order": "none"}, "notes_on_the_results": {"notes": ["The free electrons' plasma energy is 2.78 eV (3.3 along a, 2.1 along b and 2.8 along c). The plasmon is given for light polarised along a, where the crystal conducts best. That polarisation's ε₁ first rises through zero at 2.57 eV, but with an ε₂ of 6.8 that is too damped to count as a plasmon. The lowest zero that is sharp, or has little loss, is the plasmon at 13.37 eV.", "Up to 8 eV, the mean ε₂ of the transitions between bands has a local peak of 9.2 at 4.2 eV. For light polarised along a, the ε₂ of the transitions between bands is already over 1 at 0.3 eV, the lowest energy that is looked at, so no onset is given. A clear window, in which it stays under 1 just above the plasmon, is looked for only where the plasmon lies under 5 eV.", "Between 0.5 and 5 eV, a small sphere of it in water absorbs with its most prominent peak at 2.58 eV, where its cross-section for each volume is 34 μm² per μm³ and ε is −0.68 + 6.3i for the polarisation that absorbs most. By 5 eV that cross-section has risen further, to 51. The sphere's plasmon needs ε₁ near −3.5 and a small ε₂.", "From 6.20 eV to 7.34 eV, ε₁ is negative for one polarisation and positive for another, and that is the widest of several such stretches. But to count as hyperbolic it has to be larger in size than ε₂ in both, and no such range is 0.05 eV wide. Within that stretch it comes nearest at 6.76 eV, where ε is 1.2 + 5.9i along a, −1.0 + 6.7i along b and −0.40 + 7.8i along c."]}, "run_times": {"this_property": ["r²SCAN single point with independent-particle optics (18 atoms, 192 k-points, 304 bands, k·p interpolation between the k-points): 5.4 min on 4 vCPUs (Intel Xeon 6975P-C)."]}}